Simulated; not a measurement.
{"fragment": "CHOH", "formula": "CH2O", "covered_by": "Cl*, 6 in the cell, or 6.0 a nm²", "face": "Rh(111)", "about": "Part of a network of reactions for the thermal atomic layer deposition of Rh on itself. The slab was cut from the crystal at rev-vdW-DF2's lattice (a = 3.811 Å), and is 6.6 Å thick, with its lowest 50% of atoms held. In rev-vdW-DF2's tests of this slab with Cl, CO and an adatom, a finer k-mesh than the energies' moved an energy of adsorption by up to 0.01 eV (0.6%), a wider cell (where the site was the same) by 0.04 eV (2.1%), and more held layers by 0.06 eV (3.0%), where the percentages are of those energies' mean size. The clean slab has no moment in rev-vdW-DF2, but r²SCAN+rVV10 has a magnetic state that is 3 meV an atom lower, which isn't used.", "method": "Plane-wave PAW DFT in our DFT code. rev-vdW-DF2 made the structures and vibrations, from starts that learned potentials proposed, and r²SCAN+rVV10, optB88-vdW and RPBE are single points on those structures. optB88-vdW is close kin to rev-vdW-DF2, so their agreement shows little. RPBE has no dispersion, so it binds large fragments too weakly, to the slab and to each other. A star marks what is adsorbed. Energies are electronic, with no zero-point energy unless they say so. PET-MAD ran with D3 dispersion. The slab is Rh64, with its lowest 32 atoms held, in a cell of 1.01 nm² by 22.5 Å, with a dipole correction. Its k-mesh is 2×2 shifted for structures and 3×3 shifted for energies, which are extrapolated from a Gaussian smearing of 0.2 eV. Each energy had a search for lower electronic states. rev-vdW-DF2's also tested for a magnet, and the other methods have spin only where it found one. In a bond or a structure the slab's atoms are marked (s) and the layer's (l), and z is from the slab's highest atom under the layer alone. Atoms count as bonded within 1.22 times the sum of their covalent radii plus 0.1 Å, and hollows of different stacking aren't told apart. Wavenumbers are with the slab held still, so by the reduced mass the stretch of a bond to one of its atoms is too low, by up to about half where that atom is much the lighter. The layer is held still too, so the stretch of a heavy atom's bond to one of its light atoms can be several times too low. The layer's copies are spectators, and whatever the equation names is added to them. Every structure has that same count, which stay whole on the slab but are arranged anew, and its energy is taken against the layer alone, as its own search arranged it, which needn't be the lowest way. What is added can squeeze the spectators into the rest of a small cell, which can cost more than on a wide face at this coverage. Only a metal atom that is added, bare or in a complex, may bond to spectators, and not if one of its ligands is their like. Any other bond to one counts as another species, and so as another step. Whether such a layer would form, or last at a process's temperature, isn't tested here.", "the_layer_alone_in_rev-vdW-DF2": {"copies_by_their_bonds": {"Cl to 3 Rh": 4, "Cl to 2 Rh": 2}}, "known_errors": ["Against 9 binding energies of H, O and small molecules on Ru, Rh and Ir, derived from measurements, the mean absolute error was 0.33 eV (29% of the mean size) in rev-vdW-DF2, 0.49 (43%) in r²SCAN+rVV10, 0.33 (29%) in optB88-vdW and 0.29 (25%) in RPBE. In rev-vdW-DF2, all of them were too strong. RPBE's error is mostly that of NH₃ and two alkanes, which it binds too weakly or not at all. In rev-vdW-DF2, 7 differences between them of over 0.2 eV (0.61 on average) were 25% off, and 100% had the right sign. So rev-vdW-DF2 missed our pass mark (0.2 eV and 25%, with differences under 50% off and 85% right in sign). Trends between faces are barely tested. No measured case had a halogen, a precursor or a large ligand, or was on Mo or a compound.", "That check is of clean faces. Among spectators only two values were checked, water's binding among O on Ru and CO's barrier to burning among O on Rh (with 0.44 of a layer, against the measured 0.5), and the mean absolute error was 0.18 eV (20% of the mean size) in rev-vdW-DF2, 0.33 (37%) in r²SCAN+rVV10, 0.18 (21%) in optB88-vdW and 0.27 (30%) in RPBE. These are too few for a pass.", "A lower arrangement may exist. A fragment that is no step's reactant has seldom had such a start.", "Of 161 random states and tops on covered faces, a search twice as long from another seed found one lower by over 0.1 eV for 29 (18%), by 1.12 eV at most, and only a higher one for 25. It found one for 1 of the 2 that had none.", "In 14 random cases with no spin in the narrower cells, VASP's r²SCAN+rVV10 gave the saddles' heights over their two ends within 0.008 eV of this program's on average (1.0% of their mean size), and 0.04 eV at worst."], "search": "The learned potential PET-MAD relaxed 72 starts, and then 32 changes to the lowest. Some were set aside, as it broke up (6 starts). Another learned potential relaxed the lowest again. DFT relaxed 5 of the proposed structures.", "reaction": "CH4(g) + H2O(g) → CHOH* + 2 H2(g)", "its_energy_eV": {"covered": {"rev-vdW-DF2": 1.31, "r²SCAN+rVV10": 1.37, "optB88-vdW": 1.23, "RPBE": 2.04, "range": "0.81 eV, 54% of their mean size (0.14 eV without RPBE)", "signs": "agree"}, "clean": {"rev-vdW-DF2": 1.21, "r²SCAN+rVV10": 1.27, "optB88-vdW": 1.21, "RPBE": 1.91}}, "rise_from_the_clean_face_eV": {"rev-vdW-DF2": 0.11, "r²SCAN+rVV10": 0.1, "optB88-vdW": 0.03, "RPBE": 0.13, "range": "0.10 eV, of values near zero (0.08 eV without RPBE)", "signs": "too near zero to tell"}, "in_rev-vdW-DF2": {"bonded": "C to 1 Rh", "bonded_on_the_clean_face": "C to 2 Rh", "bonds_to_the_slab_Å": {"C1–Rh(s)": [1.88]}, "own_bonds_Å": {"C1–H2": 1.1, "C1–O3": 1.31, "O3–H4": 0.99}, "bader_charge_e": 0.17, "bader_charges_e": {"C1": 0.57, "H2": 0.09, "O3": -1.08, "H4": 0.58}, "work_function_eV": {"the_layer_alone": 5.45, "with_it": 5.36}, "wavenumbers_cm-1": "80 118 130 294 576 627 923 1159 1294 1357 2954 3331", "to_the_nearest_spectators_Å": ["H4–Cl(l) 2.39", "H2–Cl(l) 2.70", "O3–Cl(l) 3.42"], "structure_Å": "C1 0.00 0.00 2.07; H2 -0.75 0.62 2.60; O3 0.73 -0.63 2.96; H4 1.41 -1.21 2.53; Rh(s) 0.09 -0.03 0.19; Cl(l) 2.87 -2.99 1.91; Cl(l) -2.60 2.49 1.98; Cl(l) -0.68 -3.59 1.99"}, "run_times": ["a search for a fragment's layers with the learned potential PET-MAD (80 atoms): 1,320 s on 16 vCPUs (AMD EPYC).", "anneals by molecular dynamics, and relaxations with a learned potential, and not DFT (70 atoms): 82 s on one shared H100.", "relaxations with a learned potential, and not DFT, 2 runs (70 to 74 atoms): 1 to 2 s each on one shared H100.", "rev-vdW-DF2 relaxation of a slab in our DFT code, 10 runs (70 to 74 atoms): 41 to 144 s each on 16 vCPUs (AMD EPYC, Intel Xeon).", "rev-vdW-DF2 single point on a slab in our DFT code, with a search for lower electronic states, 3 runs (70 to 74 atoms): 22 to 519 s each on 16 vCPUs (AMD EPYC, Intel Xeon).", "a search for a fragment's poses with the learned potential PET-MAD (68 atoms): 130 s on 16 vCPUs (AMD EPYC).", "a search for a fragment's poses among spectators with the learned potential PET-MAD (74 atoms): 545 s on 16 vCPUs (Intel Xeon).", "r²SCAN+rVV10 single point on a slab in our DFT code, with a search for lower electronic states, 2 runs (70 to 74 atoms): 106 to 352 s each on 16 vCPUs (AMD EPYC, Intel Xeon).", "optB88-vdW single point on a slab in our DFT code, with a search for lower electronic states, 2 runs (70 to 74 atoms): 40 to 355 s each on 16 vCPUs (AMD EPYC, Intel Xeon).", "RPBE single point on a slab in our DFT code, with a search for lower electronic states, 2 runs (70 to 74 atoms): 27 to 45 s each on 16 vCPUs (AMD EPYC).", "rev-vdW-DF2 force constants of an adsorbate by finite differences in our DFT code (74 atoms): 409 s on 16 vCPUs (AMD EPYC)."]}